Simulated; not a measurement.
{"material": "Nb on O-terminated diamond(111)", "family": "contacts to diamond", "design": {"semiconductor": "diamond", "face": "(111)", "contact": "Nb", "termination": "O"}, "name": "Nb on O-terminated diamond(111)", "semiconductor": "diamond", "semiconductor_face": "(111)", "contact": "Nb", "contact_structure": "bcc", "contact_space_group": "Im-3m", "spin": "none, so any magnetic order is left out", "terminating_element": "O", "segregated_element": null, "method": "Periodic cells of alternating semiconductor and contact, each with two interfaces and its own orientation of the contact, which takes the strain. The learned potential PET-MAD chose each cell's endings and arrangement. Our DFT code then relaxed all but the semiconductor's middle in r²SCAN (PAW, 480 eV). A barrier joins r²SCAN's Fermi level to the bulk's HSE06 band edges through the electrostatic potential in that middle, with spin–orbit coupling in the valence edge. It and the interface energy are means of the cell's two interfaces. The interface energy is against the bulk semiconductor and the strained contact, whose strain energy is the learned potential's, at the chemical potentials given, which are in the middle of any range that is left free, and against the pure element for any added atoms. That with no reservoir has each cell at the potentials that favour it least, of those that the two crystals allow. A relaxation has settled once its forces are under 0.12 eV/Å and the next step promises under 0.03 eV, or once they are under 0.35 eV/Å and two steps have gained under 0.03 eV.", "check_against_measurements": {"summary": "This method failed its comparison with measurements on such contacts. Against published hole barriers of 38 contacts on bare or terminated diamond, it was 0.62 eV off (root mean square), and 0.31 eV too high on average. The difference between two contacts or terminations was 0.66 eV off, which ties with the 0.67 eV of predicting none. Compounds and interface energies are unchecked. That comparison came before terminated faces were made to keep their order, and a rerun of most of those cases was no better. The calculated gap is 5.30 eV, against a measured 5.47 (as quoted by Baumann and Nemanich, Journal of Applied Physics 83, 2072, 1998). So these values are this method's, and aren't known to be a real contact's.", "properties": {}}, "notes": ["the interface energy includes the added atoms' binding, against their own gas or crystal, so it can be negative", "every interface is clean and at 0 K; the search lets the outer 3 to 4 Å of each crystal mix, which for a reactive metal can take up most or all of the contact, as that may be only 11 Å thick", "the search is short and can miss the lowest arrangement, and the barriers have no image lowering or band bending", "the k-mesh is shifted to leave out the zone's centre, so states at a band's very edge aren't sampled; a negative barrier means that the Fermi level lies in the band, and its size is rough", "VASP supplied the band edges' small steps from the k-mesh to the true extrema, and the spin–orbit shift", "each face has one terminating atom for each of its outer atoms, and the search favoured arrangements that keep that layer on it under the contact"], "electron_barrier_eV": 3.34, "hole_barrier_eV": 1.95, "hse06_band_gap_eV": 5.3, "interface_energy_J_per_m2": -5.88, "interface_energy_with_no_reservoir_J_per_m2": -5.88, "values_are": "means over the cells", "cells_without_a_result": 0, "barrier_standard_error_eV": 0.3, "barrier_standard_error_is": "from the 0.52 eV by which such a contact's cells usually scatter", "chemical_potentials_against_the_elements_eV": {"C": 0.0, "Nb": 0.0}, "cells": [{"contact_face": "(110)", "contact_strains_percent": [1.7, -6.6], "area_angstrom2": 43.9, "formula": "C160Nb36O16", "electron_barrier_eV": 3.36, "hole_barrier_eV": 1.94, "interface_energy_J_per_m2": -6.0, "k_mesh": [6, 4, 1], "largest_force_eV_per_angstrom": 0.197, "relaxation_settled": true, "thickest_mixed_layer_angstrom": 0.0, "contact_atoms": 36, "contact_atoms_over_3.6_angstrom_from_the_semiconductors": 24, "structure_from_the_learned_potential": {"lattice_angstrom": [[0.0, 4.361, 0.0], [-10.071, 0.0, 0.0], [-4.601, -1.447, 37.103]], "species": ["Nb", "Nb", "Nb", "Nb", "Nb", "Nb", "Nb", "Nb", "Nb", "Nb", "Nb", "Nb", "O", "O", "O", "O", "O", "O", "O", "O", "C", "C", "C", "C", "C", "C", "C", "C", "C", "C", "C", "C", "C", "C", "C", "C", "C", "C", "C", "C", "C", "C", "C", "C", "C", "C", "C", "C", "C", "C", "C", "C", "C", "C", "C", "C", "C", "C", "C", "C", "C", "C", "C", "C", "C", "C", "C", "C", "C", "C", "C", "C", "C", "C", "C", "C", "C", "C", "C", "C", "C", "C", "C", "C", "C", "C", "C", "C", "C", "C", "C", "C", "C", "C", "C", "C", "C", "C", "C", "C", "C", "C", "C", "C", "C", "C", "C", "C", "C", "C", "C", "C", "C", "C", "C", "C", "C", "C", "C", "C", "C", "C", "C", "C", "C", "C", "C", "C", "C", "C", "C", "C", "C", "C", "C", "C", "C", "C", "C", "C", "C", "C", "C", "C", "C", "C", "C", "C", "C", "C", "C", "C", "C", "C", "C", "C", "C", "C", "C", "C", "C", "C", "C", "C", "C", "C", "C", "C", "C", "C", "C", "C", "C", "C", "C", "C", "C", "C", "C", "C", "O", "O", "O", "O", "O", "O", "O", "O", "Nb", "Nb", "Nb", "Nb", "Nb", "Nb", "Nb", "Nb", "Nb", "Nb", "Nb", "Nb", "Nb", "Nb", "Nb", "Nb", "Nb", "Nb", "Nb", "Nb", "Nb", "Nb", "Nb", "Nb"], "cartesian_positions_angstrom": [[-1.264, 1.16, -15.934], [-6.301, 3.194, -15.936], [-4.615, 1.048, -15.895], [-7.986, 1.05, -15.896], [-9.65, 3.307, -15.894], [-2.948, 3.307, -15.893], [-6.3, 0.909, -13.452], [-4.698, 3.152, -13.448], [-7.903, 3.153, -13.447], [-1.263, 3.45, -13.441], [-2.865, 1.209, -13.438], [-9.736, 1.209, -13.438], [-6.299, 2.346, -11.99], [-1.263, 2.018, -11.973], [-5.044, 0.111, -11.937], [-7.557, 0.115, -11.94], [-2.512, 4.255, -11.924], [-0.002, 4.247, -11.926], [-3.78, 2.182, -11.9], [-8.812, 2.181, -11.903], [-6.3, 2.225, -10.562], [-1.263, 2.137, -10.546], [-7.556, 0.032, -10.549], [-5.043, 0.03, -10.543], [-2.516, 4.334, -10.533], [-0.007, 4.334, -10.533], [-3.778, 2.181, -10.519], [-8.814, 2.182, -10.524], [-5.041, 2.926, -10.029], [-6.301, 0.752, -10.036], [-7.557, 2.93, -10.026], [-8.817, 0.727, -10.017], [-2.516, 2.893, -10.016], [-3.778, 0.723, -10.016], [-1.262, 0.704, -10.013], [-0.005, 2.891, -10.016], [-6.297, 0.744, -8.491], [-7.548, 2.919, -8.483], [-5.034, 2.917, -8.487], [-8.815, 0.726, -8.479], [-1.256, 0.716, -8.471], [0.001, 2.899, -8.473], [-3.773, 0.732, -8.477], [-2.509, 2.902, -8.478], [-7.552, 1.463, -7.965], [-5.041, 1.462, -7.971], [-6.289, 3.646, -7.975], [-8.807, 3.635, -7.963], [-3.775, 3.636, -7.968], [-1.254, 3.625, -7.956], [-2.513, 1.454, -7.96], [0.0, 1.45, -7.962], [-7.546, 1.454, -6.423], [-6.29, 3.639, -6.431], [-5.028, 1.462, -6.428], [-8.805, 3.633, -6.422], [-3.775, 3.634, -6.425], [-2.507, 1.454, -6.42], [-1.261, 3.634, -6.417], [-10.062, 1.453, -6.426], [-7.546, 0.002, -5.911], [-6.29, 2.185, -5.915], [-3.768, 2.181, -5.909], [-5.033, 0.006, -5.914], [-8.803, 2.179, -5.909], [0.004, -0.0, -5.912], [-1.248, 2.18, -5.906], [-2.52, 0.001, -5.906], [-7.55, 4.361, -4.373], [-8.809, 2.179, -4.37], [-6.295, 2.179, -4.374], [0.004, 4.355, -4.37], [-1.254, 2.177, -4.367], [-2.516, 4.359, -4.368], [-3.777, 2.179, -4.37], [-5.034, 0.0, -4.372], [-3.775, 0.725, -3.854], [-5.037, 2.906, -3.854], [-1.256, 0.722, -3.853], [-2.517, 2.905, -3.854], [-8.808, 0.724, -3.856], [0.005, 2.905, -3.848], [-6.294, 0.725, -3.856], [-7.552, 2.91, -3.856], [-3.777, 0.727, -2.313], [-5.036, 2.907, -2.313], [-1.259, 0.727, -2.313], [-2.518, 2.907, -2.313], [-8.812, 0.727, -2.313], [0.0, 2.907, -2.313], [-6.294, 0.727, -2.313], [-7.553, 2.907, -2.313], [-2.518, 1.454, -1.799], [-3.777, 3.634, -1.799], [0.0, 1.454, -1.799], [-1.259, 3.634, -1.799], [-7.553, 1.454, -1.799], [-8.812, 3.634, -1.799], [-5.036, 1.454, -1.799], [-6.294, 3.634, -1.799], [-2.518, 1.454, -0.257], [-3.777, 3.634, -0.257], [0.0, 1.454, -0.257], [-1.259, 3.634, -0.257], [-7.553, 1.454, -0.257], [-8.812, 3.634, -0.257], [-5.036, 1.454, -0.257], [-6.294, 3.634, -0.257], [-1.259, 2.18, 0.257], [-2.518, 4.361, 0.257], [-8.812, 2.18, 0.257], [0.0, 4.361, 0.257], [-6.294, 2.18, 0.257], [-7.553, 4.361, 0.257], [-3.777, 2.18, 0.257], [-5.036, 4.361, 0.257], [-1.259, 2.18, 1.799], [-2.518, 4.361, 1.799], [-8.812, 2.18, 1.799], [0.0, 4.361, 1.799], [-6.294, 2.18, 1.799], [-7.553, 4.361, 1.799], [-3.777, 2.18, 1.799], [-5.036, 4.361, 1.799], [0.0, 2.907, 2.313], [-1.259, 0.727, 2.313], [-7.553, 2.907, 2.313], [-8.812, 0.727, 2.313], [-5.036, 2.907, 2.313], [-6.294, 0.727, 2.313], [-2.518, 2.907, 2.313], [-3.777, 0.727, 2.313], [-0.002, 2.904, 3.854], [-1.256, 0.721, 3.856], [-7.556, 2.903, 3.85], [-8.814, 0.721, 3.851], [-5.035, 2.906, 3.854], [-6.294, 0.72, 3.852], [-2.515, 2.899, 3.86], [-3.776, 0.718, 3.853], [-8.812, 3.63, 4.366], [-7.553, 1.45, 4.362], [-3.776, 3.628, 4.365], [-10.069, 1.451, 4.368], [-6.297, 3.629, 4.36], [-1.258, 3.63, 4.368], [-2.519, 1.441, 4.363], [-5.035, 1.451, 4.357], [-7.559, 1.456, 5.899], [-8.812, 3.636, 5.902], [-6.296, 3.636, 5.896], [-10.073, 1.448, 5.908], [-3.774, 3.621, 5.906], [-1.258, 3.62, 5.908], [-2.516, 1.437, 5.905], [-5.042, 1.448, 5.9], [-8.81, 2.186, 6.413], [-7.553, 0.006, 6.41], [-10.069, -0.005, 6.42], [-1.263, 2.165, 6.421], [-6.304, 2.187, 6.408], [-5.037, -0.004, 6.413], [-2.517, 4.337, 6.42], [-3.776, 2.163, 6.413], [-8.81, 2.191, 7.953], [-7.553, 0.014, 7.951], [-10.071, -0.001, 7.959], [-6.299, 2.188, 7.951], [-5.038, -0.007, 7.954], [-1.259, 2.154, 7.963], [-2.517, 4.327, 7.967], [-3.778, 2.152, 7.961], [-10.072, 2.901, 8.454], [-5.036, 2.898, 8.452], [-6.3, 0.747, 8.466], [-1.264, 0.692, 8.478], [-8.804, 0.749, 8.465], [-3.773, 0.69, 8.474], [-7.554, 2.942, 8.479], [-2.518, 2.854, 8.488], [-0.005, 2.908, 9.834], [-5.035, 2.901, 9.834], [-6.298, 0.838, 9.859], [-1.263, 0.609, 9.871], [-8.803, 0.837, 9.858], [-3.77, 0.613, 9.868], [-7.549, 3.068, 9.905], [-2.52, 2.736, 9.919], [-9.156, 3.88, 11.37], [-5.947, 3.881, 11.372], [-7.552, 1.64, 11.375], [-0.914, 1.93, 11.379], [-4.118, 1.932, 11.38], [-2.517, 4.17, 11.388], [-5.868, 1.78, 13.826], [-0.83, 4.037, 13.828], [-9.236, 1.779, 13.826], [-4.203, 4.039, 13.829], [-7.553, 3.926, 13.866], [-2.517, 1.892, 13.867], [-5.867, 3.994, 16.281], [-7.548, 1.806, 16.288], [-9.226, 3.991, 16.278], [-0.83, 1.823, 16.28], [-2.512, 4.011, 16.287], [-4.192, 1.826, 16.278], [-7.546, 4.004, 18.756], [-9.221, 1.812, 18.757], [-0.829, 3.988, 18.746], [-2.511, 1.815, 18.754], [-4.186, 4.006, 18.758], [-5.865, 1.831, 18.75]]}, "structure_relaxed_in_r2scan": {"lattice_angstrom": [[0.0, 4.361, 0.0], [-10.071, 0.0, 0.0], [-4.605, -1.437, 36.981]], "species": ["Nb", "Nb", "Nb", "Nb", "Nb", "Nb", "Nb", "Nb", "Nb", "Nb", "Nb", "Nb", "O", "O", "O", "O", "O", "O", "O", "O", "C", "C", "C", "C", "C", "C", "C", "C", "C", "C", "C", "C", "C", "C", "C", "C", "C", "C", "C", "C", "C", "C", "C", "C", "C", "C", "C", "C", "C", "C", "C", "C", "C", "C", "C", "C", "C", "C", "C", "C", "C", "C", "C", "C", "C", "C", "C", "C", "C", "C", "C", "C", "C", "C", "C", "C", "C", "C", "C", "C", "C", "C", "C", "C", "C", "C", "C", "C", "C", "C", "C", "C", "C", "C", "C", "C", "C", "C", "C", "C", "C", "C", "C", "C", "C", "C", "C", "C", "C", "C", "C", "C", "C", "C", "C", "C", "C", "C", "C", "C", "C", "C", "C", "C", "C", "C", "C", "C", "C", "C", "C", "C", "C", "C", "C", "C", "C", "C", "C", "C", "C", "C", "C", "C", "C", "C", "C", "C", "C", "C", "C", "C", "C", "C", "C", "C", "C", "C", "C", "C", "C", "C", "C", "C", "C", "C", "C", "C", "C", "C", "C", "C", "C", "C", "C", "C", "C", "C", "C", "C", "O", "O", "O", "O", "O", "O", "O", "O", "Nb", "Nb", "Nb", "Nb", "Nb", "Nb", "Nb", "Nb", "Nb", "Nb", "Nb", "Nb", "Nb", "Nb", "Nb", "Nb", "Nb", "Nb", "Nb", "Nb", "Nb", "Nb", "Nb", "Nb"], "cartesian_positions_angstrom": [[-1.26, 1.278, -15.91], [-6.295, 3.069, -15.916], [-4.592, 1.006, -15.842], [-7.988, 0.988, -15.847], [-9.63, 3.337, -15.838], [-2.95, 3.355, -15.843], [-6.293, 0.897, -13.465], [-4.708, 3.136, -13.441], [-7.874, 3.132, -13.44], [-1.258, 3.453, -13.45], [-2.84, 1.215, -13.433], [-9.742, 1.211, -13.433], [-6.294, 2.346, -11.993], [-1.26, 2.015, -11.97], [-5.032, 0.11, -11.933], [-7.556, 0.109, -11.932], [-2.522, 4.251, -11.916], [0.001, 4.252, -11.915], [-3.78, 2.178, -11.898], [-8.812, 2.18, -11.896], [-6.295, 2.22, -10.563], [-1.258, 2.138, -10.549], [-7.551, 0.029, -10.543], [-5.038, 0.028, -10.545], [-2.516, 4.333, -10.532], [-0.006, 4.334, -10.532], [-3.777, 2.181, -10.52], [-8.815, 2.181, -10.519], [-5.038, 2.924, -10.029], [-6.294, 0.752, -10.037], [-7.552, 2.924, -10.033], [-8.816, 0.724, -10.018], [-2.513, 2.889, -10.015], [-3.776, 0.725, -10.014], [-1.261, 0.705, -10.014], [-0.006, 2.891, -10.014], [-6.295, 0.742, -8.487], [-7.552, 2.914, -8.486], [-5.039, 2.915, -8.482], [-8.814, 0.726, -8.479], [-1.259, 0.719, -8.472], [-0.001, 2.898, -8.473], [-3.773, 0.725, -8.475], [-2.51, 2.9, -8.473], [-7.553, 1.459, -7.967], [-5.035, 1.458, -7.968], [-6.297, 3.643, -7.97], [-8.81, 3.635, -7.966], [-3.776, 3.632, -7.966], [-1.255, 3.628, -7.958], [-2.516, 1.449, -7.958], [-0.001, 1.448, -7.959], [-7.55, 1.455, -6.424], [-6.295, 3.639, -6.426], [-5.036, 1.456, -6.426], [-8.813, 3.631, -6.424], [-3.775, 3.636, -6.424], [-2.516, 1.452, -6.419], [-1.254, 3.631, -6.42], [-10.067, 1.453, -6.419], [-7.555, 0.0, -5.911], [-6.293, 2.184, -5.91], [-3.777, 2.182, -5.912], [-5.035, 0.002, -5.911], [-8.807, 2.179, -5.906], [0.003, 0.0, -5.906], [-1.256, 2.178, -5.906], [-2.514, -0.002, -5.91], [-7.551, 4.36, -4.369], [-8.812, 2.18, -4.366], [-6.292, 2.182, -4.367], [0.0, 4.359, -4.365], [-1.261, 2.178, -4.366], [-2.518, 4.361, -4.37], [-3.775, 2.181, -4.371], [-5.034, 0.001, -4.369], [-3.776, 0.728, -3.854], [-5.033, 2.908, -3.856], [-1.258, 0.725, -3.853], [-2.519, 2.909, -3.853], [-8.811, 0.725, -3.855], [-0.002, 2.905, -3.854], [-6.293, 0.727, -3.856], [-7.552, 2.906, -3.855], [-3.777, 0.727, -2.313], [-5.036, 2.907, -2.313], [-1.259, 0.727, -2.313], [-2.518, 2.907, -2.313], [-8.812, 0.727, -2.313], [0.0, 2.907, -2.313], [-6.294, 0.727, -2.313], [-7.553, 2.907, -2.313], [-2.518, 1.454, -1.799], [-3.777, 3.634, -1.799], [0.0, 1.454, -1.799], [-1.259, 3.634, -1.799], [-7.553, 1.454, -1.799], [-8.812, 3.634, -1.799], [-5.036, 1.454, -1.799], [-6.294, 3.634, -1.799], [-2.518, 1.454, -0.257], [-3.777, 3.634, -0.257], [0.0, 1.454, -0.257], [-1.259, 3.634, -0.257], [-7.553, 1.454, -0.257], [-8.812, 3.634, -0.257], [-5.036, 1.454, -0.257], [-6.294, 3.634, -0.257], [-1.259, 2.18, 0.257], [-2.518, 4.361, 0.257], [-8.812, 2.18, 0.257], [0.0, 4.361, 0.257], [-6.294, 2.18, 0.257], [-7.553, 4.361, 0.257], [-3.777, 2.18, 0.257], [-5.036, 4.361, 0.257], [-1.259, 2.18, 1.799], [-2.518, 4.361, 1.799], [-8.812, 2.18, 1.799], [0.0, 4.361, 1.799], [-6.294, 2.18, 1.799], [-7.553, 4.361, 1.799], [-3.777, 2.18, 1.799], [-5.036, 4.361, 1.799], [0.0, 2.907, 2.313], [-1.259, 0.727, 2.313], [-7.553, 2.907, 2.313], [-8.812, 0.727, 2.313], [-5.036, 2.907, 2.313], [-6.294, 0.727, 2.313], [-2.518, 2.907, 2.313], [-3.777, 0.727, 2.313], [-0.003, 2.906, 3.854], [-1.262, 0.725, 3.856], [-7.551, 2.908, 3.852], [-8.811, 0.727, 3.852], [-5.034, 2.908, 3.854], [-6.293, 0.729, 3.852], [-2.52, 2.905, 3.857], [-3.777, 0.726, 3.857], [-8.812, 3.634, 4.364], [-7.552, 1.455, 4.365], [-3.777, 3.633, 4.371], [-10.071, 1.452, 4.367], [-6.293, 3.637, 4.366], [-1.26, 3.631, 4.37], [-2.519, 1.45, 4.373], [-5.036, 1.456, 4.371], [-7.555, 1.462, 5.903], [-8.81, 3.64, 5.903], [-6.295, 3.642, 5.905], [-10.072, 1.453, 5.908], [-3.778, 3.63, 5.913], [-1.26, 3.629, 5.913], [-2.52, 1.445, 5.917], [-5.038, 1.459, 5.913], [-8.81, 2.189, 6.419], [-7.553, 0.012, 6.417], [-10.068, 0.0, 6.421], [-1.261, 2.172, 6.429], [-6.303, 2.192, 6.421], [-5.038, 0.005, 6.422], [-2.518, 4.346, 6.434], [-3.776, 2.175, 6.432], [-8.805, 2.201, 7.96], [-7.557, 0.026, 7.958], [-10.067, 0.003, 7.96], [-6.302, 2.199, 7.962], [-5.039, 0.004, 7.961], [-1.263, 2.169, 7.977], [-2.515, 4.341, 7.985], [-3.775, 2.164, 7.979], [-10.069, 2.908, 8.465], [-5.037, 2.909, 8.464], [-6.3, 0.755, 8.477], [-1.256, 0.703, 8.49], [-8.81, 0.758, 8.479], [-3.776, 0.699, 8.49], [-7.553, 2.955, 8.496], [-2.52, 2.872, 8.508], [0.0, 2.908, 9.843], [-5.034, 2.912, 9.842], [-6.292, 0.838, 9.861], [-1.255, 0.621, 9.878], [-8.817, 0.84, 9.862], [-3.779, 0.621, 9.877], [-7.554, 3.077, 9.917], [-2.519, 2.746, 9.938], [-9.144, 3.879, 11.38], [-5.975, 3.874, 11.379], [-7.557, 1.637, 11.395], [-0.94, 1.959, 11.386], [-4.107, 1.954, 11.387], [-2.521, 4.194, 11.411], [-5.864, 1.734, 13.789], [-0.827, 4.102, 13.793], [-9.256, 1.752, 13.783], [-4.223, 4.084, 13.788], [-7.555, 3.811, 13.856], [-2.52, 2.022, 13.861], [-5.853, 3.954, 16.243], [-7.562, 1.744, 16.247], [-9.247, 3.978, 16.225], [-0.815, 1.879, 16.242], [-2.527, 4.09, 16.25], [-4.214, 1.856, 16.227], [-7.568, 4.059, 18.684], [-9.206, 1.796, 18.7], [-0.824, 3.923, 18.676], [-2.535, 1.774, 18.684], [-4.173, 4.036, 18.701], [-5.859, 1.908, 18.679]]}}, {"contact_face": "(110)", "contact_strains_percent": [6.7, -6.6], "area_angstrom2": 38.4, "formula": "C140Nb30O14", "electron_barrier_eV": 3.47, "hole_barrier_eV": 1.83, "interface_energy_J_per_m2": -5.88, "k_mesh": [6, 4, 1], "largest_force_eV_per_angstrom": 0.324, "relaxation_settled": true, "thickest_mixed_layer_angstrom": 0.0, "contact_atoms": 30, "contact_atoms_over_3.6_angstrom_from_the_semiconductors": 20, "structure_from_the_learned_potential": {"lattice_angstrom": [[0.0, 4.361, 0.0], [-8.812, -2.18, 0.0], [0.501, -1.596, 36.748]], "species": ["Nb", "Nb", "Nb", "Nb", "Nb", "Nb", "Nb", "Nb", "Nb", "Nb", "O", "O", "O", "O", "O", "O", "O", "C", "C", "C", "C", "C", "C", "C", "C", "C", "C", "C", "C", "C", "C", "C", "C", "C", "C", "C", "C", "C", "C", "C", "C", "C", "C", "C", "C", "C", "C", "C", "C", "C", "C", "C", "C", "C", "C", "C", "C", "C", "C", "C", "C", "C", "C", "C", "C", "C", "C", "C", "C", "C", "C", "C", "C", "C", "C", "C", "C", "C", "C", "C", "C", "C", "C", "C", "C", "C", "C", "C", "C", "C", "C", "C", "C", "C", "C", "C", "C", "C", "C", "C", "C", "C", "C", "C", "C", "C", "C", "C", "C", "C", "C", "C", "C", "C", "C", "C", "C", "C", "C", "C", "C", "C", "C", "C", "C", "C", "C", "C", "C", "C", "C", "C", "C", "C", "C", "C", "C", "C", "C", "C", "C", "C", "C", "C", "C", "C", "C", "C", "C", "C", "C", "C", "C", "C", "C", "C", "C", "O", "O", "O", "O", "O", "O", "O", "Nb", "Nb", "Nb", "Nb", "Nb", "Nb", "Nb", "Nb", "Nb", "Nb", "Nb", "Nb", "Nb", "Nb", "Nb", "Nb", "Nb", "Nb", "Nb", "Nb"], "cartesian_positions_angstrom": [[-7.558, 1.938, -13.809], [-5.792, -0.278, -13.757], [-0.512, 1.902, -13.753], [-4.042, 1.828, -13.741], [-2.264, -0.352, -13.738], [-7.556, -0.164, -11.377], [-0.387, 4.132, -11.374], [-5.915, 1.952, -11.375], [-2.314, 1.71, -11.368], [-3.987, -0.47, -11.367], [-7.554, -1.595, -9.915], [-2.547, 3.038, -9.888], [-3.749, 0.858, -9.886], [-8.809, 0.639, -9.87], [-6.297, 0.638, -9.87], [-1.275, 0.766, -9.857], [-5.024, 2.948, -9.856], [-7.555, -1.483, -8.493], [-2.529, 2.939, -8.49], [-3.771, 0.76, -8.487], [-8.809, 0.71, -8.479], [-6.302, 0.714, -8.479], [-1.263, 0.735, -8.471], [-5.036, 2.922, -8.47], [-1.262, 3.637, -7.971], [-5.039, 1.463, -7.97], [-2.519, 1.472, -7.964], [-3.777, -0.707, -7.964], [-6.3, -0.73, -7.963], [-8.812, -0.735, -7.963], [-7.558, 1.443, -7.961], [-1.262, 3.636, -6.426], [-2.52, 1.467, -6.417], [-3.783, -0.714, -6.418], [-5.041, 1.455, -6.424], [-6.305, -0.732, -6.418], [-8.812, -0.729, -6.419], [-7.558, 1.448, -6.418], [-2.521, 0.005, -5.904], [-8.817, 2.18, -5.908], [-1.26, 2.186, -5.903], [-6.3, 2.178, -5.903], [-3.783, 2.188, -5.906], [-5.044, 0.003, -5.907], [-7.558, -0.003, -5.903], [-2.516, 0.004, -4.362], [-8.812, 2.178, -4.37], [-6.296, 2.182, -4.364], [-1.26, 2.186, -4.366], [-5.04, 0.004, -4.368], [-7.554, -0.002, -4.366], [-3.78, 2.187, -4.366], [-5.039, 2.913, -3.855], [-2.519, 2.909, -3.856], [-3.779, 0.73, -3.859], [-8.813, 0.726, -3.855], [-1.255, 0.732, -3.859], [-6.298, 0.728, -3.854], [-7.556, -1.455, -3.854], [-5.036, 2.907, -2.313], [-2.518, 2.907, -2.313], [-3.777, 0.727, -2.313], [-8.812, 0.727, -2.313], [-1.259, 0.727, -2.313], [-6.294, 0.727, -2.313], [-7.553, -1.454, -2.313], [-3.777, -0.727, -1.799], [-1.259, 3.634, -1.799], [-2.518, 1.454, -1.799], [-7.553, 1.454, -1.799], [0.0, 1.454, -1.799], [-5.036, 1.454, -1.799], [-6.294, -0.727, -1.799], [-3.777, -0.727, -0.257], [-1.259, 3.634, -0.257], [-2.518, 1.454, -0.257], [-7.553, 1.454, -0.257], [0.0, 1.454, -0.257], [-5.036, 1.454, -0.257], [-6.294, -0.727, -0.257], [-2.518, 0.0, 0.257], [0.0, 4.361, 0.257], [-1.259, 2.18, 0.257], [-6.294, 2.18, 0.257], [-7.553, 0.0, 0.257], [-3.777, 2.18, 0.257], [-5.036, 0.0, 0.257], [-2.518, 0.0, 1.799], [0.0, 4.361, 1.799], [-1.259, 2.18, 1.799], [-6.294, 2.18, 1.799], [-7.553, 0.0, 1.799], [-3.777, 2.18, 1.799], [-5.036, 0.0, 1.799], [-1.259, 0.727, 2.313], [-7.553, -1.454, 2.313], [-8.812, 0.727, 2.313], [-5.036, 2.907, 2.313], [-6.294, 0.727, 2.313], [-2.518, 2.907, 2.313], [-3.777, 0.727, 2.313], [-1.26, 0.728, 3.856], [-7.55, -1.452, 3.854], [-8.81, 0.73, 3.854], [-5.035, 2.909, 3.86], [-6.296, 0.725, 3.856], [-2.515, 2.91, 3.856], [-3.779, 0.729, 3.859], [-7.552, 1.456, 4.374], [-1.256, 3.636, 4.371], [-6.295, -0.727, 4.37], [-8.81, -0.724, 4.369], [-3.774, -0.726, 4.372], [-2.518, 1.457, 4.373], [-5.039, 1.455, 4.378], [-7.554, 1.454, 5.912], [-6.294, -0.733, 5.906], [-1.257, 3.631, 5.909], [-0.0, 1.455, 5.91], [-2.521, 1.45, 5.912], [-3.781, -0.73, 5.911], [-5.038, 1.45, 5.92], [-8.814, 2.18, 6.422], [-5.04, -0.008, 6.421], [-7.549, -0.0, 6.418], [-1.262, 2.179, 6.419], [-6.297, 2.179, 6.426], [-2.518, -0.005, 6.416], [-3.777, 2.179, 6.42], [-7.557, -0.002, 7.959], [-0.008, 0.004, 7.964], [-6.296, 2.174, 7.967], [-1.254, 2.181, 7.959], [-2.518, -0.008, 7.96], [-5.033, -0.008, 7.963], [-3.777, 2.18, 7.963], [-2.512, 2.9, 8.48], [-1.262, 0.733, 8.477], [-3.775, 0.719, 8.477], [-0.0, 2.914, 8.474], [-7.56, -1.453, 8.474], [-5.039, 2.896, 8.481], [-6.295, 0.72, 8.476], [0.002, 2.924, 10.011], [-1.259, 0.738, 10.015], [-3.779, 0.707, 10.018], [-7.56, -1.442, 10.016], [-2.519, 2.899, 10.022], [-5.039, 2.888, 10.02], [-6.294, 0.721, 10.018], [-2.524, 1.441, 10.526], [-6.293, -0.736, 10.527], [-7.555, 1.472, 10.535], [-1.254, 3.653, 10.53], [-3.787, -0.76, 10.541], [-5.027, 1.423, 10.543], [-0.005, 1.49, 10.549], [-2.536, 1.414, 11.912], [-6.279, -0.762, 11.914], [-1.254, 3.72, 11.923], [-7.556, 1.547, 11.929], [-3.809, -0.862, 11.941], [-5.008, 1.322, 11.942], [-0.001, 1.597, 11.972], [-5.253, 2.643, 13.425], [-3.573, 0.464, 13.424], [-7.18, 0.227, 13.43], [-1.655, 2.413, 13.431], [-0.009, 0.166, 13.433], [-5.306, 0.345, 15.79], [-3.529, 2.526, 15.793], [-7.057, 2.451, 15.811], [-1.778, 0.274, 15.815], [-0.013, 2.416, 15.866], [-7.055, 0.288, 18.193], [-0.013, 0.28, 18.208], [-1.78, 2.466, 18.2], [-3.535, 0.295, 18.191], [-5.299, 2.476, 18.186], [-0.016, 2.468, 20.612], [-1.772, 0.28, 20.617], [-3.536, 2.462, 20.61], [-5.289, 0.29, 20.604], [-7.058, 2.476, 20.599]]}, "structure_relaxed_in_r2scan": {"lattice_angstrom": [[0.0, 4.361, 0.0], [-8.812, -2.18, 0.0], [0.528, -1.615, 36.695]], "species": ["Nb", "Nb", "Nb", "Nb", "Nb", "Nb", "Nb", "Nb", "Nb", "Nb", "O", "O", "O", "O", "O", "O", "O", "C", "C", "C", "C", "C", "C", "C", "C", "C", "C", "C", "C", "C", "C", "C", "C", "C", "C", "C", "C", "C", "C", "C", "C", "C", "C", "C", "C", "C", "C", "C", "C", "C", "C", "C", "C", "C", "C", "C", "C", "C", "C", "C", "C", "C", "C", "C", "C", "C", "C", "C", "C", "C", "C", "C", "C", "C", "C", "C", "C", "C", "C", "C", "C", "C", "C", "C", "C", "C", "C", "C", "C", "C", "C", "C", "C", "C", "C", "C", "C", "C", "C", "C", "C", "C", "C", "C", "C", "C", "C", "C", "C", "C", "C", "C", "C", "C", "C", "C", "C", "C", "C", "C", "C", "C", "C", "C", "C", "C", "C", "C", "C", "C", "C", "C", "C", "C", "C", "C", "C", "C", "C", "C", "C", "C", "C", "C", "C", "C", "C", "C", "C", "C", "C", "C", "C", "C", "C", "C", "C", "O", "O", "O", "O", "O", "O", "O", "Nb", "Nb", "Nb", "Nb", "Nb", "Nb", "Nb", "Nb", "Nb", "Nb", "Nb", "Nb", "Nb", "Nb", "Nb", "Nb", "Nb", "Nb", "Nb", "Nb"], "cartesian_positions_angstrom": [[-7.548, 2.042, -13.79], [-5.776, -0.25, -13.734], [-0.512, 1.934, -13.718], [-4.061, 1.791, -13.719], [-2.257, -0.39, -13.708], [-7.546, -0.152, -11.38], [-0.39, 4.128, -11.372], [-5.9, 1.947, -11.375], [-2.281, 1.69, -11.373], [-4.025, -0.485, -11.377], [-7.557, -1.592, -9.913], [-2.544, 3.031, -9.893], [-3.754, 0.851, -9.89], [-8.814, 0.641, -9.856], [-6.298, 0.643, -9.854], [-1.277, 0.761, -9.846], [-5.028, 2.947, -9.845], [-7.558, -1.485, -8.491], [-2.532, 2.933, -8.497], [-3.771, 0.754, -8.493], [-8.814, 0.706, -8.472], [-6.303, 0.711, -8.472], [-1.269, 0.733, -8.466], [-5.036, 2.918, -8.465], [-1.267, 3.634, -7.965], [-5.038, 1.457, -7.965], [-2.521, 1.47, -7.961], [-3.778, -0.712, -7.962], [-6.3, -0.734, -7.959], [-8.817, -0.739, -7.959], [-7.56, 1.442, -7.957], [-1.26, 3.635, -6.422], [-2.519, 1.466, -6.419], [-3.78, -0.715, -6.42], [-5.036, 1.454, -6.422], [-6.301, -0.734, -6.415], [-8.81, -0.73, -6.417], [-7.554, 1.448, -6.416], [-2.52, 0.007, -5.909], [-8.814, 2.178, -5.908], [-1.259, 2.183, -5.908], [-6.296, 2.176, -5.903], [-3.778, 2.188, -5.909], [-5.04, 0.003, -5.909], [-7.556, -0.005, -5.903], [-2.511, 0.004, -4.366], [-8.807, 2.178, -4.368], [-6.286, 2.18, -4.361], [-1.254, 2.186, -4.368], [-5.03, 0.003, -4.368], [-7.548, -0.002, -4.361], [-3.772, 2.187, -4.367], [-5.028, 2.912, -3.853], [-2.513, 2.912, -3.855], [-3.771, 0.732, -3.857], [-8.809, 0.727, -3.852], [-1.251, 0.732, -3.857], [-6.288, 0.726, -3.851], [-7.549, -1.458, -3.853], [-5.036, 2.907, -2.313], [-2.518, 2.907, -2.313], [-3.777, 0.727, -2.313], [-8.812, 0.727, -2.313], [-1.259, 0.727, -2.313], [-6.294, 0.727, -2.313], [-7.553, -1.454, -2.313], [-3.777, -0.727, -1.799], [-1.259, 3.634, -1.799], [-2.518, 1.454, -1.799], [-7.553, 1.454, -1.799], [0.0, 1.454, -1.799], [-5.036, 1.454, -1.799], [-6.294, -0.727, -1.799], [-3.777, -0.727, -0.257], [-1.259, 3.634, -0.257], [-2.518, 1.454, -0.257], [-7.553, 1.454, -0.257], [0.0, 1.454, -0.257], [-5.036, 1.454, -0.257], [-6.294, -0.727, -0.257], [-2.518, 0.0, 0.257], [0.0, 4.361, 0.257], [-1.259, 2.18, 0.257], [-6.294, 2.18, 0.257], [-7.553, 0.0, 0.257], [-3.777, 2.18, 0.257], [-5.036, 0.0, 0.257], [-2.518, 0.0, 1.799], [0.0, 4.361, 1.799], [-1.259, 2.18, 1.799], [-6.294, 2.18, 1.799], [-7.553, 0.0, 1.799], [-3.777, 2.18, 1.799], [-5.036, 0.0, 1.799], [-1.259, 0.727, 2.313], [-7.553, -1.454, 2.313], [-8.812, 0.727, 2.313], [-5.036, 2.907, 2.313], [-6.294, 0.727, 2.313], [-2.518, 2.907, 2.313], [-3.777, 0.727, 2.313], [-1.261, 0.728, 3.854], [-7.551, -1.454, 3.852], [-8.811, 0.726, 3.852], [-5.035, 2.906, 3.858], [-6.297, 0.726, 3.853], [-2.517, 2.908, 3.852], [-3.778, 0.726, 3.857], [-7.554, 1.454, 4.367], [-1.258, 3.633, 4.363], [-6.295, -0.727, 4.363], [-8.81, -0.728, 4.362], [-3.774, -0.729, 4.365], [-2.519, 1.456, 4.367], [-5.039, 1.452, 4.368], [-7.55, 1.463, 5.908], [-6.294, -0.724, 5.903], [-1.256, 3.638, 5.905], [0.005, 1.457, 5.904], [-2.518, 1.461, 5.909], [-3.774, -0.721, 5.907], [-5.036, 1.453, 5.91], [-8.811, 2.186, 6.417], [-5.035, -0.002, 6.418], [-7.55, 0.008, 6.413], [-1.254, 2.184, 6.413], [-6.291, 2.187, 6.42], [-2.514, 0.006, 6.415], [-3.779, 2.184, 6.415], [-7.548, 0.012, 7.954], [0.001, 0.012, 7.956], [-6.294, 2.187, 7.961], [-1.253, 2.188, 7.953], [-2.513, 0.007, 7.956], [-5.028, -0.001, 7.958], [-3.768, 2.188, 7.959], [-2.507, 2.918, 8.47], [-1.253, 0.739, 8.465], [-3.772, 0.728, 8.468], [0.003, 2.919, 8.46], [-7.556, -1.439, 8.466], [-5.032, 2.903, 8.469], [-6.285, 0.733, 8.467], [0.009, 2.926, 10.002], [-1.255, 0.743, 10.007], [-3.773, 0.715, 10.013], [-7.552, -1.44, 10.01], [-2.512, 2.905, 10.014], [-5.035, 2.896, 10.012], [-6.291, 0.727, 10.01], [-2.518, 1.448, 10.517], [-6.288, -0.731, 10.516], [-7.549, 1.476, 10.528], [-1.25, 3.657, 10.52], [-3.782, -0.753, 10.538], [-5.024, 1.431, 10.539], [0.001, 1.491, 10.541], [-2.53, 1.417, 11.896], [-6.275, -0.759, 11.896], [-1.256, 3.717, 11.903], [-7.548, 1.543, 11.911], [-3.802, -0.855, 11.936], [-5.01, 1.334, 11.936], [0.004, 1.592, 11.964], [-5.278, 2.67, 13.422], [-3.536, 0.487, 13.423], [-7.168, 0.231, 13.422], [-1.658, 2.416, 13.426], [-0.012, 0.152, 13.43], [-5.303, 0.392, 15.757], [-3.499, 2.572, 15.769], [-7.048, 2.428, 15.768], [-1.784, 0.253, 15.782], [-0.012, 2.32, 15.839], [-7.042, 0.283, 18.17], [-0.0, 0.23, 18.189], [-1.76, 2.444, 18.182], [-3.53, 0.308, 18.185], [-5.279, 2.505, 18.167], [0.006, 2.465, 20.574], [-1.755, 0.242, 20.576], [-3.505, 2.44, 20.559], [-5.276, 0.304, 20.561], [-7.035, 2.518, 20.555]]}}, {"contact_face": "(110)", "contact_strains_percent": [6.4, 0.4], "area_angstrom2": 49.4, "formula": "C180Nb36O18", "electron_barrier_eV": 3.2, "hole_barrier_eV": 2.09, "interface_energy_J_per_m2": -5.76, "k_mesh": [4, 4, 1], "largest_force_eV_per_angstrom": 0.288, "relaxation_settled": true, "thickest_mixed_layer_angstrom": 0.0, "contact_atoms": 36, "contact_atoms_over_3.6_angstrom_from_the_semiconductors": 24, "structure_from_the_learned_potential": {"lattice_angstrom": [[-1.259, 6.541, 0.0], [-7.553, 0.0, 0.0], [0.941, 2.363, 36.179]], "species": ["Nb", "Nb", "Nb", "Nb", "Nb", "Nb", "Nb", "Nb", "Nb", "Nb", "Nb", "Nb", "O", "O", "O", "O", "O", "O", "O", "O", "O", "C", "C", "C", "C", "C", "C", "C", "C", "C", "C", "C", "C", "C", "C", "C", "C", "C", "C", "C", "C", "C", "C", "C", "C", "C", "C", "C", "C", "C", "C", "C", "C", "C", "C", "C", "C", "C", "C", "C", "C", "C", "C", "C", "C", "C", "C", "C", "C", "C", "C", "C", "C", "C", "C", "C", "C", "C", "C", "C", "C", "C", "C", "C", "C", "C", "C", "C", "C", "C", "C", "C", "C", "C", "C", "C", "C", "C", "C", "C", "C", "C", "C", "C", "C", "C", "C", "C", "C", "C", "C", "C", "C", "C", "C", "C", "C", "C", "C", "C", "C", "C", "C", "C", "C", "C", "C", "C", "C", "C", "C", "C", "C", "C", "C", "C", "C", "C", "C", "C", "C", "C", "C", "C", "C", "C", "C", "C", "C", "C", "C", "C", "C", "C", "C", "C", "C", "C", "C", "C", "C", "C", "C", "C", "C", "C", "C", "C", "C", "C", "C", "C", "C", "C", "C", "C", "C", "C", "C", "C", "C", "C", "C", "C", "C", "C", "C", "C", "C", "C", "C", "C", "C", "C", "C", "C", "C", "C", "C", "C", "C", "O", "O", "O", "O", "O", "O", "O", "O", "O", "Nb", "Nb", "Nb", "Nb", "Nb", "Nb", "Nb", "Nb", "Nb", "Nb", "Nb", "Nb", "Nb", "Nb", "Nb", "Nb", "Nb", "Nb", "Nb", "Nb", "Nb", "Nb", "Nb", "Nb"], "cartesian_positions_angstrom": [[-7.551, -0.002, -15.801], [-5.455, 2.219, -15.784], [-3.353, 4.317, -15.782], [-8.181, 3.27, -15.713], [-2.704, 1.042, -15.665], [-6.102, 5.5, -15.658], [-2.73, 2.786, -13.415], [-7.769, 1.429, -13.411], [-1.041, 5.113, -13.409], [-6.079, 3.753, -13.407], [-3.819, 5.588, -13.39], [-4.987, 0.961, -13.386], [-2.53, 4.391, -12.005], [-6.282, 2.151, -11.997], [-0.003, 0.006, -11.934], [-1.311, 2.224, -11.942], [-7.486, 4.327, -11.94], [-3.85, 2.122, -11.927], [-4.953, 4.415, -11.923], [-6.303, 6.442, -11.844], [-2.501, 0.107, -11.845], [-2.519, 4.371, -10.561], [-6.294, 2.178, -10.552], [-1.273, 2.186, -10.541], [0.004, 0.005, -10.536], [-7.534, 4.36, -10.539], [-3.791, 2.166, -10.532], [-5.016, 4.378, -10.527], [-6.293, 6.527, -10.491], [-2.518, 0.017, -10.491], [-7.555, 2.907, -10.034], [-1.255, 5.087, -10.038], [-2.525, 2.911, -10.037], [-5.038, 2.909, -10.025], [-3.768, 5.096, -10.007], [-6.292, 0.73, -10.01], [-1.256, 0.732, -9.999], [-6.284, 5.083, -9.988], [-3.782, 0.727, -9.973], [-7.557, 2.901, -8.481], [-1.252, 5.086, -8.483], [-2.521, 2.907, -8.484], [-5.038, 2.904, -8.473], [-3.772, 5.086, -8.469], [-6.298, 0.73, -8.468], [-6.29, 5.071, -8.46], [-1.251, 0.73, -8.464], [-3.778, 0.731, -8.452], [-7.547, 5.812, -7.96], [-3.775, 3.633, -7.961], [-1.259, 3.632, -7.968], [-2.513, 5.811, -7.962], [-5.038, 1.454, -7.95], [-7.552, 1.458, -7.949], [-6.298, 3.621, -7.954], [-2.513, 1.455, -7.954], [-5.035, 5.813, -7.949], [-7.552, 5.809, -6.421], [-3.779, 3.629, -6.42], [-2.513, 5.811, -6.424], [-1.258, 3.633, -6.424], [-5.032, 1.454, -6.414], [-7.555, 1.451, -6.412], [-2.516, 1.451, -6.417], [-6.292, 3.626, -6.417], [-5.034, 5.811, -6.416], [-7.55, 4.355, -5.911], [-2.52, 4.357, -5.912], [-3.771, 2.179, -5.907], [-1.26, 2.18, -5.91], [-6.293, 6.539, -5.91], [-5.036, 4.36, -5.907], [-3.775, 6.534, -5.912], [-6.296, 2.176, -5.91], [-8.81, 6.536, -5.908], [-7.553, 4.358, -4.36], [-3.779, 2.182, -4.361], [-6.292, 6.541, -4.364], [-2.516, 4.361, -4.364], [-1.256, 2.183, -4.361], [-8.81, 6.542, -4.362], [-5.036, 4.361, -4.357], [-2.515, -0.0, -4.364], [-6.293, 2.179, -4.363], [-5.037, 2.907, -3.852], [-6.295, 5.09, -3.851], [-6.293, 0.725, -3.852], [-2.517, 2.907, -3.851], [-3.775, 5.086, -3.854], [-3.772, 0.726, -3.85], [-7.55, 2.905, -3.851], [-1.258, 5.09, -3.852], [-1.26, 0.729, -3.852], [-5.036, 2.907, -2.313], [-6.294, 5.088, -2.313], [-6.294, 0.727, -2.313], [-2.518, 2.907, -2.313], [-3.777, 5.088, -2.313], [-3.777, 0.727, -2.313], [-7.553, 2.907, -2.313], [-1.259, 5.088, -2.313], [-1.259, 0.727, -2.313], [-3.777, 3.634, -1.799], [-5.036, 5.814, -1.799], [-5.036, 1.454, -1.799], [-1.259, 3.634, -1.799], [-2.518, 5.814, -1.799], [-2.518, 1.454, -1.799], [-6.294, 3.634, -1.799], [-7.553, 5.814, -1.799], [-7.553, 1.454, -1.799], [-3.777, 3.634, -0.257], [-5.036, 5.814, -0.257], [-5.036, 1.454, -0.257], [-1.259, 3.634, -0.257], [-2.518, 5.814, -0.257], [-2.518, 1.454, -0.257], [-6.294, 3.634, -0.257], [-7.553, 5.814, -0.257], [-7.553, 1.454, -0.257], [-2.518, 4.361, 0.257], [-3.777, 6.541, 0.257], [-3.777, 2.18, 0.257], [-7.553, 4.361, 0.257], [-1.259, 6.541, 0.257], [-1.259, 2.18, 0.257], [-5.036, 4.361, 0.257], [-6.294, 6.541, 0.257], [-6.294, 2.18, 0.257], [-2.518, 4.361, 1.799], [-3.777, 6.541, 1.799], [-3.777, 2.18, 1.799], [-7.553, 4.361, 1.799], [-1.259, 6.541, 1.799], [-1.259, 2.18, 1.799], [-5.036, 4.361, 1.799], [-6.294, 6.541, 1.799], [-6.294, 2.18, 1.799], [-1.259, 5.088, 2.313], [-1.259, 0.727, 2.313], [-2.518, 2.907, 2.313], [-6.294, 5.088, 2.313], [-6.294, 0.727, 2.313], [-7.553, 2.907, 2.313], [-3.777, 5.088, 2.313], [-3.777, 0.727, 2.313], [-5.036, 2.907, 2.313], [-1.26, 5.083, 3.85], [-1.264, 0.725, 3.853], [-2.52, 2.909, 3.854], [-6.295, 5.093, 3.851], [-6.294, 0.727, 3.854], [-7.553, 2.906, 3.853], [-3.774, 5.088, 3.85], [-3.778, 0.723, 3.851], [-5.039, 2.909, 3.852], [-7.559, 5.813, 4.361], [-5.035, 5.811, 4.362], [-7.554, 1.452, 4.365], [-2.524, 1.456, 4.364], [-2.512, 5.813, 4.365], [-1.258, 3.632, 4.362], [-5.036, 1.454, 4.364], [-3.78, 3.633, 4.37], [-6.296, 3.637, 4.37], [-7.554, 5.816, 5.905], [-2.518, 5.814, 5.906], [-2.521, 1.459, 5.91], [-5.034, 5.809, 5.909], [-7.55, 1.456, 5.917], [-1.258, 3.634, 5.912], [-5.038, 1.45, 5.916], [-3.779, 3.631, 5.918], [-6.296, 3.636, 5.923], [-3.775, 6.541, 6.41], [-1.26, 2.185, 6.414], [-3.785, 2.179, 6.424], [-7.55, -0.002, 6.419], [-6.3, 6.532, 6.421], [-7.558, 4.367, 6.429], [-2.512, 4.362, 6.431], [-5.033, 4.354, 6.436], [-6.295, 2.186, 6.437], [-3.771, 6.543, 7.932], [-1.266, 2.186, 7.943], [-6.298, 6.531, 7.952], [-3.784, 2.176, 7.962], [-1.256, 6.54, 7.957], [-2.514, 4.359, 7.982], [-7.557, 4.36, 7.982], [-6.302, 2.183, 7.992], [-5.023, 4.36, 7.987], [-1.255, 0.74, 8.444], [-3.776, 0.713, 8.449], [-2.531, 2.896, 8.486], [-3.76, 5.103, 8.486], [-6.292, 0.724, 8.487], [-6.28, 5.078, 8.492], [-7.576, 2.913, 8.495], [-1.257, 5.095, 8.506], [-5.034, 2.901, 8.511], [-1.245, 0.825, 9.8], [-3.795, 0.623, 9.805], [-2.593, 2.857, 9.88], [-3.702, 5.155, 9.882], [-6.237, 5.043, 9.895], [-6.287, 0.727, 9.886], [-7.614, 2.945, 9.897], [-1.271, 5.116, 9.95], [-5.022, 2.879, 9.956], [-2.567, 6.304, 11.344], [-3.722, 1.684, 11.349], [-6.509, 2.155, 11.366], [-1.47, 3.522, 11.37], [-7.336, 5.843, 11.363], [-4.822, 4.477, 11.372], [-1.449, 1.763, 13.615], [-4.846, 6.224, 13.619], [-6.925, 3.994, 13.672], [-4.199, 2.946, 13.741], [-2.099, 5.047, 13.745], [-6.295, 0.727, 13.762], [-6.61, 2.357, 15.919], [-1.767, 3.449, 15.904], [-4.525, 4.539, 15.898], [-7.234, 5.628, 15.913], [-1.173, 0.179, 15.902], [-3.861, 1.263, 15.91], [-6.927, 3.993, 18.227], [-2.082, 5.084, 18.242], [-4.842, 6.171, 18.24], [-6.291, 0.723, 18.223], [-1.488, 1.816, 18.23], [-4.176, 2.901, 18.241]]}, "structure_relaxed_in_r2scan": {"lattice_angstrom": [[-1.259, 6.541, 0.0], [-7.553, 0.0, 0.0], [0.967, 2.358, 36.04]], "species": ["Nb", "Nb", "Nb", "Nb", "Nb", "Nb", "Nb", "Nb", "Nb", "Nb", "Nb", "Nb", "O", "O", "O", "O", "O", "O", "O", "O", "O", "C", "C", "C", "C", "C", "C", "C", "C", "C", "C", "C", "C", "C", "C", "C", "C", "C", "C", "C", "C", "C", "C", "C", "C", "C", "C", "C", "C", "C", "C", "C", "C", "C", "C", "C", "C", "C", "C", "C", "C", "C", "C", "C", "C", "C", "C", "C", "C", "C", "C", "C", "C", "C", "C", "C", "C", "C", "C", "C", "C", "C", "C", "C", "C", "C", "C", "C", "C", "C", "C", "C", "C", "C", "C", "C", "C", "C", "C", "C", "C", "C", "C", "C", "C", "C", "C", "C", "C", "C", "C", "C", "C", "C", "C", "C", "C", "C", "C", "C", "C", "C", "C", "C", "C", "C", "C", "C", "C", "C", "C", "C", "C", "C", "C", "C", "C", "C", "C", "C", "C", "C", "C", "C", "C", "C", "C", "C", "C", "C", "C", "C", "C", "C", "C", "C", "C", "C", "C", "C", "C", "C", "C", "C", "C", "C", "C", "C", "C", "C", "C", "C", "C", "C", "C", "C", "C", "C", "C", "C", "C", "C", "C", "C", "C", "C", "C", "C", "C", "C", "C", "C", "C", "C", "C", "C", "C", "C", "C", "C", "C", "O", "O", "O", "O", "O", "O", "O", "O", "O", "Nb", "Nb", "Nb", "Nb", "Nb", "Nb", "Nb", "Nb", "Nb", "Nb", "Nb", "Nb", "Nb", "Nb", "Nb", "Nb", "Nb", "Nb", "Nb", "Nb", "Nb", "Nb", "Nb", "Nb"], "cartesian_positions_angstrom": [[-7.566, -0.012, -15.794], [-5.47, 2.218, -15.794], [-3.354, 4.312, -15.795], [-8.192, 3.272, -15.769], [-2.722, 1.046, -15.701], [-6.101, 5.502, -15.69], [-2.775, 2.761, -13.428], [-7.764, 1.487, -13.429], [-1.041, 5.047, -13.435], [-6.034, 3.783, -13.423], [-3.794, 5.587, -13.398], [-5.011, 0.952, -13.393], [-2.528, 4.39, -12.027], [-6.286, 2.151, -12.012], [-0.005, -0.0, -11.961], [-1.329, 2.235, -11.94], [-7.472, 4.314, -11.938], [-3.871, 2.109, -11.918], [-4.929, 4.42, -11.911], [-6.304, 6.42, -11.845], [-2.508, 0.12, -11.852], [-2.517, 4.37, -10.57], [-6.298, 2.176, -10.564], [-1.275, 2.188, -10.55], [0.001, 0.003, -10.562], [-7.532, 4.352, -10.548], [-3.793, 2.165, -10.535], [-5.016, 4.376, -10.53], [-6.291, 6.528, -10.496], [-2.521, 0.014, -10.502], [-7.556, 2.904, -10.035], [-1.252, 5.088, -10.057], [-2.525, 2.913, -10.044], [-5.041, 2.906, -10.033], [-3.767, 5.092, -10.012], [-6.294, 0.727, -10.027], [-1.258, 0.731, -10.016], [-6.287, 5.082, -9.994], [-3.781, 0.728, -9.978], [-7.554, 2.906, -8.481], [-1.256, 5.092, -8.495], [-2.526, 2.911, -8.488], [-5.042, 2.913, -8.482], [-3.767, 5.088, -8.473], [-6.295, 0.736, -8.481], [-6.297, 5.087, -8.468], [-1.253, 0.735, -8.479], [-3.78, 0.728, -8.457], [-7.555, 5.82, -7.962], [-3.779, 3.636, -7.961], [-1.263, 3.638, -7.979], [-2.512, 5.82, -7.966], [-5.036, 1.461, -7.957], [-7.552, 1.456, -7.961], [-6.298, 3.637, -7.959], [-2.517, 1.457, -7.958], [-5.034, 5.811, -7.955], [-7.557, 5.818, -6.419], [-3.781, 3.638, -6.418], [-2.512, 5.814, -6.423], [-1.259, 3.637, -6.43], [-5.037, 1.457, -6.419], [-7.555, 1.456, -6.42], [-2.517, 1.46, -6.418], [-6.298, 3.627, -6.419], [-5.033, 5.812, -6.419], [-7.554, 4.361, -5.913], [-2.517, 4.361, -5.91], [-3.777, 2.184, -5.906], [-1.258, 2.185, -5.908], [-6.292, 6.543, -5.908], [-5.043, 4.36, -5.901], [-3.774, 6.542, -5.913], [-6.296, 2.177, -5.902], [-8.813, 6.544, -5.901], [-7.551, 4.359, -4.37], [-3.774, 2.174, -4.364], [-6.296, 6.538, -4.366], [-2.517, 4.358, -4.367], [-1.26, 2.18, -4.366], [-8.812, 6.536, -4.36], [-5.035, 4.357, -4.359], [-2.516, -0.001, -4.371], [-6.296, 2.179, -4.363], [-5.033, 2.902, -3.854], [-6.294, 5.086, -3.854], [-6.295, 0.725, -3.853], [-2.518, 2.905, -3.853], [-3.776, 5.087, -3.855], [-3.775, 0.72, -3.853], [-7.555, 2.906, -3.854], [-1.256, 5.081, -3.853], [-1.26, 0.726, -3.855], [-5.036, 2.907, -2.313], [-6.294, 5.088, -2.313], [-6.294, 0.727, -2.313], [-2.518, 2.907, -2.313], [-3.777, 5.088, -2.313], [-3.777, 0.727, -2.313], [-7.553, 2.907, -2.313], [-1.259, 5.088, -2.313], [-1.259, 0.727, -2.313], [-3.777, 3.634, -1.799], [-5.036, 5.814, -1.799], [-5.036, 1.454, -1.799], [-1.259, 3.634, -1.799], [-2.518, 5.814, -1.799], [-2.518, 1.454, -1.799], [-6.294, 3.634, -1.799], [-7.553, 5.814, -1.799], [-7.553, 1.454, -1.799], [-3.777, 3.634, -0.257], [-5.036, 5.814, -0.257], [-5.036, 1.454, -0.257], [-1.259, 3.634, -0.257], [-2.518, 5.814, -0.257], [-2.518, 1.454, -0.257], [-6.294, 3.634, -0.257], [-7.553, 5.814, -0.257], [-7.553, 1.454, -0.257], [-2.518, 4.361, 0.257], [-3.777, 6.541, 0.257], [-3.777, 2.18, 0.257], [-7.553, 4.361, 0.257], [-1.259, 6.541, 0.257], [-1.259, 2.18, 0.257], [-5.036, 4.361, 0.257], [-6.294, 6.541, 0.257], [-6.294, 2.18, 0.257], [-2.518, 4.361, 1.799], [-3.777, 6.541, 1.799], [-3.777, 2.18, 1.799], [-7.553, 4.361, 1.799], [-1.259, 6.541, 1.799], [-1.259, 2.18, 1.799], [-5.036, 4.361, 1.799], [-6.294, 6.541, 1.799], [-6.294, 2.18, 1.799], [-1.259, 5.088, 2.313], [-1.259, 0.727, 2.313], [-2.518, 2.907, 2.313], [-6.294, 5.088, 2.313], [-6.294, 0.727, 2.313], [-7.553, 2.907, 2.313], [-3.777, 5.088, 2.313], [-3.777, 0.727, 2.313], [-5.036, 2.907, 2.313], [-1.258, 5.092, 3.851], [-1.26, 0.724, 3.854], [-2.521, 2.91, 3.854], [-6.293, 5.086, 3.853], [-6.296, 0.728, 3.854], [-7.557, 2.907, 3.855], [-3.777, 5.086, 3.853], [-3.779, 0.727, 3.853], [-5.039, 2.906, 3.856], [-7.551, 5.814, 4.366], [-5.036, 5.812, 4.365], [-7.554, 1.453, 4.368], [-2.52, 1.455, 4.363], [-2.518, 5.811, 4.366], [-1.26, 3.64, 4.362], [-5.039, 1.454, 4.37], [-3.781, 3.635, 4.369], [-6.298, 3.633, 4.37], [-7.555, 5.813, 5.908], [-2.516, 5.811, 5.905], [-2.521, 1.456, 5.901], [-5.039, 5.813, 5.907], [-7.553, 1.452, 5.914], [-1.26, 3.637, 5.904], [-5.039, 1.453, 5.914], [-3.78, 3.635, 5.913], [-6.3, 3.633, 5.921], [-3.776, 6.539, 6.404], [-1.261, 2.187, 6.409], [-3.784, 2.182, 6.419], [-7.552, -0.005, 6.424], [-6.302, 6.537, 6.422], [-7.558, 4.364, 6.431], [-2.515, 4.359, 6.428], [-5.038, 4.358, 6.429], [-6.297, 2.181, 6.438], [-3.773, 6.543, 7.923], [-1.265, 2.185, 7.933], [-6.296, 6.534, 7.956], [-3.783, 2.175, 7.956], [-1.254, 6.546, 7.968], [-2.509, 4.362, 7.978], [-7.553, 4.364, 7.984], [-6.298, 2.184, 8.001], [-5.023, 4.358, 7.983], [-1.26, 0.74, 8.442], [-3.777, 0.712, 8.445], [-2.535, 2.891, 8.473], [-3.755, 5.105, 8.48], [-6.291, 0.727, 8.507], [-6.276, 5.078, 8.494], [-7.575, 2.913, 8.493], [-1.256, 5.098, 8.51], [-5.03, 2.902, 8.514], [-1.248, 0.85, 9.792], [-3.784, 0.608, 9.797], [-2.621, 2.847, 9.856], [-3.681, 5.161, 9.864], [-6.221, 5.034, 9.884], [-6.286, 0.729, 9.906], [-7.632, 2.952, 9.884], [-1.266, 5.117, 9.958], [-5.022, 2.877, 9.973], [-2.54, 6.316, 11.338], [-3.758, 1.681, 11.345], [-6.51, 2.221, 11.381], [-1.517, 3.485, 11.369], [-7.34, 5.782, 11.374], [-4.776, 4.506, 11.374], [-1.45, 1.764, 13.634], [-4.829, 6.219, 13.645], [-6.913, 3.994, 13.713], [-4.198, 2.955, 13.74], [-2.082, 5.048, 13.739], [-6.279, 0.737, 13.738], [-6.612, 2.358, 15.893], [-1.763, 3.439, 15.859], [-4.505, 4.545, 15.86], [-7.221, 5.63, 15.853], [-1.147, 0.182, 15.862], [-3.868, 1.278, 15.864], [-6.918, 3.989, 18.129], [-2.081, 5.075, 18.122], [-4.822, 6.18, 18.123], [-6.267, 0.72, 18.089], [-1.458, 1.8, 18.116], [-4.179, 2.896, 18.12]]}}], "run_times": ["structure search with the learned potential PET-MAD, 4 runs (184 to 256 atoms): 949 to 1,524 s each on 16 vCPUs (AMD EPYC, Intel Xeon).", "r²SCAN relaxation in our DFT code, 3 runs (184 to 234 atoms): 426 to 2,751 s each on 16 vCPUs (Intel Xeon).", "r²SCAN single point in our DFT code, 3 runs (184 to 234 atoms): 545 to 2,452 s each on 16 vCPUs (Intel Xeon)."]}